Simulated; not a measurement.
{"formula": "Sr2TiO4", "space_group": "I4/mmm", "property": "Seebeck coefficient against doping and temperature", "of": {"carriers": "electrons"}, "method": {"name": "Boltzmann equation at a constant relaxation time, on HSE06's bands with spin–orbit coupling, as our own script fitted them to its levels and r²SCAN's", "program": "The DFT code and BoltzTraP2 26.3.1", "known_error": "In our only tests with gaps over 1 eV in r²SCAN, on three oxides and TiCoSb, whose gaps reach 2.2 eV, it fell short of all 14 measured coefficients, typically by a third."}, "notes": ["BoltzTraP2 interpolated the bands from 201 k-points that symmetry leaves distinct, and misses further points near the edges by about 1 meV.", "Each mass is that of one parabolic band with as many electrons and the same conductivity or Seebeck coefficient.", "While one sign of carrier conducts, the coefficient depends on how the relaxation time changes with energy, and not on its length. The second set of values has scattering in proportion to the density of states, which in doped crystals missed measurements by more, nearly always falling short, and sometimes had the wrong sign.", "The highest power factor is sought among the dopings of 10¹⁷ to 10²¹ per cm³ that give the coefficient the carriers' own sign, and leave the Fermi level within 0.5 eV of the gap.", "Doping only moves the Fermi level in the static crystal's bands, which is crude at 10²¹ per cm³. Phonon drag and polarons are left out, and whether the crystal can be so doped or so heated isn't calculated.", "The remaining notes are on the crystal's structure and ground state.", "The gap in r²SCAN is typically 20 to 30% too narrow, by our tests."], "caution": "Some of these results are doubtful; see the notes after them.", "values": {"net_doping_per_cm3": [1e+18, 1e+19, 1e+20, 1e+21], "seebeck_coefficient_microvolt_per_K": {"300 K": [-539, -340, -145, -20], "600 K": [-599, -401, -203, -41], "900 K": [-634, -436, -238, -61]}, "seebeck_coefficient_with_scattering_by_density_of_states_microvolt_per_K": {"300 K": [-530, -333, -140, -16], "600 K": [-593, -394, -197, -33], "900 K": [-626, -428, -230, -49]}, "seebeck_coefficient_by_axis_microvolt_per_K": {"a": {"300 K": [-539, -340, -145, -20], "600 K": [-599, -401, -203, -41], "900 K": [-634, -436, -238, -60]}, "c": {"300 K": [-445, -247, -51, -24], "600 K": [-502, -304, -105, -165], "900 K": [-569, -405, -239, -623]}}, "conductivity_over_relaxation_time_1e18_per_ohm_m_s": {"300 K": [0.044, 0.44, 4.4, 37], "600 K": [0.043, 0.43, 4.2, 37], "900 K": [0.041, 0.41, 4.1, 36]}, "conductivity_over_relaxation_time_by_axis_1e18_per_ohm_m_s": {"a": {"300 K": [0.066, 0.66, 6.5, 56], "600 K": [0.064, 0.64, 6.3, 55], "900 K": [0.062, 0.62, 6.2, 54]}, "c": {"300 K": [4e-05, 0.00038, 0.002, 0.0018], "600 K": [1.8e-05, 0.00018, 0.0012, 0.0024], "900 K": [1.2e-05, 0.00012, 0.00095, 0.013]}}, "fermi_level_above_the_conduction_band_bottom_eV": {"300 K": [-0.11, -0.04, 0.03, 0.33], "600 K": [-0.25, -0.13, 0.0, 0.33], "900 K": [-0.42, -0.23, -0.04, 0.33]}, "conductivity_mass_in_electron_masses": {"300 K": [0.64, 0.64, 0.65, 0.76], "600 K": [0.66, 0.66, 0.67, 0.76], "900 K": [0.68, 0.68, 0.69, 0.78]}, "seebeck_mass_in_electron_masses": {"300 K": [1.4, 1.4, 1.3, 0.67], "600 K": [1.1, 1.1, 1.1, 0.68], "900 K": [0.99, 0.99, 0.95, 0.69]}, "highest_power_factor_over_relaxation_time_1e10_W_per_m_K2_s": {"300 K": 9.3, "600 K": 18, "900 K": 26}, "doping_at_that_power_factor_per_cm3": {"300 K": 7e+19, "600 K": 2e+20, "900 K": 2e+20}, "seebeck_coefficient_at_that_power_factor_microvolt_per_K": {"300 K": -170, "600 K": -168, "900 K": -170}, "gap_of_these_bands_eV": 3.52}, "structure": {"cell": {"a": 3.889, "c": 12.586}, "sites": [["Sr", "4e", 0, 0, 0.3547], ["Ti", "2a", 0, 0, 0], ["O", "4c", 0, 0.5, 0], ["O", "4e", 0, 0, 0.1578]], "relaxed_in": "r²SCAN", "starting_structure": "a measured one from the Crystallography Open Database"}, "ground_state": {"method": "r²SCAN", "program": "dft", "energy_above_hull_meV_per_atom": 0, "magnetic_order": "none"}, "notes_on_the_results": {"notes": ["The bands are r²SCAN's, corrected by a fit to HSE06's own levels at 58 k-points. Near the edges the fit misses a point that is left out of it by about 2 meV, on average.", "The bands have a gap of 3.52 eV, against a gap of 2.43 eV in r²SCAN with spin–orbit coupling.", "Within 0.3 eV of their bottom, the conduction bands have minima at Γ (one valley).", "The values without an axis are for grains of all orientations side by side. It can conduct under 5% as well along c as it does at best, so the coefficient there is of little use.", "The remaining notes are on the crystal's structure and ground state.", "Learned potentials relaxed some other structures of this formula and put them higher, and DFT didn't calculate them, so one may still be lower."]}, "run_times": {"this_property": ["r²SCAN+SOC single point with band energies, 3 runs (7 atoms, 100 k-points): from 10 s (bands at 48 k-points) to 20 s (bands at 131 k-points) on 16 vCPUs (AMD EPYC), summing to 49 s.", "r²SCAN+SOC single point with band energies, 2 runs (7 atoms, 100 k-points): 16 s (bands at 4 k-points) and 18 s (bands at 12 k-points) on 4 vCPUs (Intel Xeon).", "Gaussian-process model of a hybrid's correction to the bands, 3 runs: 1 to 2 s each on 4 vCPUs (AMD EPYC), summing to 5 s.", "HSE06+SOC single point with band energies, 2 runs (7 atoms, 75 k-points, light settings): 3.5 min (bands at 20 k-points) and 5.8 min (bands at 26 k-points) on 16 vCPUs.", "BoltzTraP2, band interpolation and Boltzmann transport (7 atoms, 9 bands, 201 irreducible k-points): 7 s on 4 vCPUs (AMD EPYC).", "BoltzTraP2, band interpolation and search for valleys (7 atoms, 9 bands, 201 irreducible k-points): 3 s on 4 vCPUs (AMD EPYC).", "Together these used 2.7 vCPU-hours."]}}